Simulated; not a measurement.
{"material": "amorphous SiO₂/largely crystalline HfO₂ with an oxide layer of 50% Ba and 50% Nb", "family": "dipole layers between amorphous silica and largely crystalline hafnia", "design": {"dopant": "Ba", "codopant": "Nb", "share": 50}, "added_cations_1e14_per_cm2": {"Ba": 3.63, "Nb": 3.63}, "method": "Learned potentials made this structure. NEP89 quenched the two films, and PET-MAD relaxed them, and then, with every mass set to 25 u, melted the middle of the stack at 5000 K, held it at 3200 K for 4.5 ps, cooled it to 1400 K in 9 ps and then to 100 K, and relaxed it. r²SCAN at 500 eV (PAW, Γ point, dipole correction) then relaxed it for up to 12 steps, towards 0.12 eV/Å. Atoms tagged 0 stayed where the potentials put them, and those tagged 2 moved as one body. The undoped stacks' and crystalline oxides' values were calculated beforehand in the DFT code, with the same PAW files. A threshold shift is the vacuum step of a blank, which is the same stack with a layer of HfO₂, less this stack's.", "check_against_measurements": "This method missed its check: for six elements, differences between mean shifts were 0.32 V off, where 0.25 was allowed and predicting no change gives 0.44. That supports a large change's direction, and not its size. The other quantities are unchecked. No measured shift was compared for Ba. No measured shift was compared for Nb.", "limits": "There is no silicon channel, gate metal or fixed charge, and the layer was put at the interface by hand. The potentials have no explicit long-range electrostatics. PET-MAD's energies favour large dipoles more than r²SCAN's do, so it probably exaggerates differences between layers. The slab's free faces can set its gap. The melt's height is fixed by an assumed volume for each oxide, which the added thickness mostly repeats.", "note": "This is one small glass. Its step scatters from glass to glass by 0.6 to 1.2 V, depending on the layer, so only the mean of many is a prediction. A state's shares are as the DFT code divides it among the atoms, and another division would give other shares.", "zero_of_the_shifts": "The blank only adds HfO₂ to HfO₂, which should shift nothing, yet its vacuum step lies 0.26 ± 0.05 V from that of the stack with no layer, for an unknown cause. So the zero of these shifts is unsure by about that much, and those from the blank were mostly more negative than the measured ones.", "threshold_shift_of_all_cells_V": {"mean": -0.804, "standard_error": 0.074, "cells": 128, "mean_from_the_stack_with_no_layer": -0.539}, "r2SCAN": {"vacuum_step_hafnia_less_silica_eV": 0.804, "slab_gap_eV": 3.134, "highest_filled_state_shares": {"O": 0.96, "Si": 0.0, "Hf": 0.04, "Ba": 0.0, "Nb": 0.0}, "lowest_empty_state_shares": {"O": 0.68, "Si": 0.29, "Hf": 0.01, "Ba": 0.02, "Nb": 0.0}, "threshold_shift_V": -2.422, "largest_force_left_eV_per_angstrom": 0.116, "dopants": {"Ba": {"effective_coordination_number": 5.53, "oxygen_bond_angstrom": 2.691, "share_of_its_oxygens_on_Si": 0.42, "share_of_its_oxygens_on_Hf": 0.58}, "Nb": {"effective_coordination_number": 4.62, "oxygen_bond_angstrom": 1.903, "share_of_its_oxygens_on_Si": 0.06, "share_of_its_oxygens_on_Hf": 0.76}}, "Si_O_Si_bridges": 45, "oxygens_on_one_Si": 6, "O_O_bonds": 0}, "structure_from_the_learned_potentials": {"cell_angstrom": [10.5, 10.5, 30.0], "elements": "O O O O Si O Si O O O O O Si O O Si Si Si O Si Si O O O Si O Si O O Si O O O Si O O O O O Si Si O O Si O O O O O Si Si O O O O O O Si Si O Si O O O Si Si O O Si O O Si O O Hf Hf O O O O O O O O O Hf Hf O Hf O Hf Hf Hf Hf O O Hf O Hf O O O O O O O O Hf Hf O Hf Hf Hf O O O Hf O O O O O O Hf O Hf O O O O O O Hf Hf O O O Hf O O O O Hf Hf O Ba Nb O O O Nb O O O Ba O O O Nb Ba Ba O O Nb O O", "tags": "1011000011011110101110010000111011011111000100010111010000001110010100101121121211222112121112222122121112122222112222212112111112122121111222121111111111111111111111", "positions_angstrom": [[2.894, 1.12, 10.477], [8.443, 6.073, 7.935], [6.124, 5.313, 12.526], [5.138, 10.012, 11.798], [9.724, 2.888, 8.417], [2.887, 0.908, 8.121], [4.263, 3.494, 7.089], [10.034, 6.24, 5.926], [1.06, 9.642, 9.931], [1.9, 2.838, 13.161], [4.219, 4.968, 6.422], [10.278, 6.598, 10.226], [3.911, 2.396, 10.096], [5.09, 7.679, 10.401], [1.45, 5.004, 11.794], [7.697, 0.242, 5.946], [0.432, 2.202, 13.616], [8.454, 5.959, 6.302], [7.538, 1.026, 11.683], [2.651, 4.065, 12.397], [4.898, 6.013, 13.393], [3.634, 6.554, 8.284], [2.22, 6.694, 6.12], [8.06, 3.534, 11.962], [1.938, 1.7, 7.035], [7.77, 4.581, 5.712], [6.352, 8.117, 6.206], [4.83, 7.526, 6.062], [7.882, 5.559, 10.401], [6.156, 0.478, 10.956], [8.69, 6.023, 12.904], [3.028, 2.708, 6.333], [8.932, 8.846, 9.236], [9.148, 5.686, 9.388], [8.655, 2.882, 7.229], [9.126, 2.097, 9.768], [2.452, 7.007, 10.442], [3.614, 4.965, 13.39], [3.607, 3.497, 11.231], [8.72, 2.171, 11.361], [7.491, 9.409, 8.59], [9.236, 10.458, 5.503], [0.541, 7.594, 8.02], [2.503, 10.432, 9.423], [6.641, 9.567, 5.474], [3.904, 3.24, 8.681], [10.012, 4.357, 9.051], [6.725, 9.925, 9.876], [6.643, 8.289, 7.789], [3.676, 7.565, 9.572], [7.708, 5.182, 12.011], [6.72, 8.278, 12.749], [7.672, 0.173, 7.581], [0.679, 0.831, 14.512], [0.144, 10.117, 7.788], [0.609, 8.67, 5.619], [5.844, 3.1, 6.918], [0.024, 8.908, 8.868], [0.727, 7.261, 6.42], [7.322, 1.73, 5.394], [1.136, 6.531, 11.25], [9.998, 1.723, 12.282], [3.43, 9.134, 9.167], [1.306, 0.767, 5.863], [0.179, 10.134, 6.157], [5.328, 8.359, 11.894], [0.671, 2.4, 7.836], [2.216, 0.653, 19.992], [3.73, 6.478, 6.686], [7.495, 7.1, 5.66], [5.4, 1.749, 10.316], [7.357, 3.101, 6.301], [4.986, 8.927, 20.897], [4.618, 1.889, 20.984], [7.398, 7.136, 24.178], [7.231, 3.828, 20.678], [9.161, 1.054, 16.65], [8.546, 1.886, 24.605], [0.148, 7.181, 18.77], [8.872, 3.638, 22.793], [7.567, 8.428, 20.641], [10.207, 8.862, 20.934], [3.296, 5.383, 24.603], [0.899, 3.634, 22.6], [0.86, 8.886, 24.558], [0.265, 3.605, 20.289], [0.316, 0.155, 20.159], [8.548, 8.884, 24.606], [8.632, 1.802, 18.532], [6.147, 3.638, 22.593], [5.532, 0.263, 16.88], [3.997, 3.597, 20.249], [9.229, 7.136, 20.324], [7.399, 3.636, 24.179], [3.302, 8.89, 24.602], [6.106, 8.888, 24.547], [4.738, 8.888, 23.072], [7.07, 4.384, 16.63], [9.99, 8.887, 23.083], [3.301, 1.887, 24.602], [8.774, 0.037, 19.426], [3.618, 3.636, 22.785], [7.554, 5.795, 20.908], [5.581, 8.561, 16.433], [8.001, 6.775, 18.683], [3.622, 7.137, 22.793], [6.801, 1.875, 17.504], [4.738, 1.888, 23.072], [7.402, 0.135, 24.179], [0.857, 1.888, 24.56], [9.989, 1.887, 23.085], [2.151, 3.635, 24.182], [6.952, 10.354, 20.561], [8.81, 9.354, 14.57], [8.871, 7.14, 22.787], [6.101, 5.387, 24.55], [2.151, 7.136, 24.183], [6.148, 7.135, 22.591], [0.9, 7.139, 22.599], [4.788, 5.396, 20.989], [3.621, 0.139, 22.786], [8.063, 7.088, 15.804], [8.783, 3.756, 19.357], [2.156, 0.136, 24.184], [2.111, 3.971, 19.846], [6.013, 7.057, 20.428], [0.59, 9.969, 17.972], [10.152, 1.85, 21.08], [7.394, 1.832, 20.435], [0.854, 5.391, 24.551], [0.593, 8.324, 16.026], [8.544, 5.389, 24.602], [4.735, 5.386, 23.074], [3.781, 10.102, 19.53], [6.105, 1.889, 24.546], [2.83, 7.251, 16.785], [10.137, 5.423, 20.967], [6.925, 8.497, 14.836], [4.863, 2.131, 16.008], [8.874, 0.136, 22.793], [0.9, 0.135, 22.603], [6.149, 0.136, 22.593], [10.171, 10.101, 15.779], [9.985, 5.39, 23.078], [10.134, 3.287, 14.443], [0.195, 5.956, 14.54], [8.277, 5.782, 17.128], [6.48, 10.443, 15.115], [5.92, 3.978, 19.216], [4.307, 7.417, 12.744], [5.4, 3.394, 17.307], [3.974, 2.763, 18.39], [5.42, 6.565, 14.835], [9.91, 5.14, 16.881], [9.262, 8.804, 12.089], [0.805, 7.478, 12.466], [0.147, 2.124, 18.741], [4.444, 4.952, 16.725], [4.6, 6.868, 16.809], [7.687, 2.346, 14.828], [1.974, 2.031, 17.066], [5.151, 6.938, 18.56], [3.664, 0.01, 17.517], [1.326, 8.202, 17.855], [2.651, 8.521, 19.177], [5.847, 10.329, 18.904]]}, "structure_after_r2SCAN": {"cell_angstrom": [10.5, 10.5, 30.0], "elements": "O O O O Si O Si O O O O O Si O O Si Si Si O Si Si O O O Si O Si O O Si O O O Si O O O O O Si Si O O Si O O O O O Si Si O O O O O O Si Si O Si O O O Si Si O O Si O O Si O O Hf Hf O O O O O O O O O Hf Hf O Hf O Hf Hf Hf Hf O O Hf O Hf O O O O O O O O Hf Hf O Hf Hf Hf O O O Hf O O O O O O Hf O Hf O O O O O O Hf Hf O O O Hf O O O O Hf Hf O Ba Nb O O O Nb O O O Ba O O O Nb Ba Ba O O Nb O O", "tags": "1011000011011110101110010000111011011111000100010111010000001110010100101121121211222112121112222122121112122222112222212112111112122121111222121111111111111111111111", "positions_angstrom": [[2.856, 1.1, 10.472], [8.443, 6.073, 7.935], [6.008, 5.254, 12.392], [5.079, 9.961, 11.767], [9.724, 2.888, 8.417], [2.887, 0.908, 8.121], [4.263, 3.494, 7.089], [10.034, 6.24, 5.926], [1.047, 9.641, 9.93], [1.769, 2.788, 13.124], [4.219, 4.968, 6.422], [10.225, 6.603, 10.212], [3.87, 2.377, 10.088], [5.046, 7.651, 10.364], [1.359, 4.958, 11.726], [7.697, 0.242, 5.946], [0.305, 2.107, 13.561], [8.454, 5.959, 6.302], [7.476, 0.99, 11.651], [2.53, 4.008, 12.365], [4.795, 5.938, 13.29], [3.634, 6.554, 8.284], [2.22, 6.694, 6.12], [7.983, 3.497, 11.882], [1.938, 1.7, 7.035], [7.77, 4.581, 5.712], [6.352, 8.117, 6.206], [4.83, 7.526, 6.062], [7.815, 5.518, 10.336], [6.094, 0.435, 10.942], [8.577, 6.002, 12.825], [3.028, 2.708, 6.333], [8.926, 8.855, 9.222], [9.118, 5.67, 9.39], [8.655, 2.882, 7.229], [9.083, 2.078, 9.721], [2.382, 6.996, 10.413], [3.507, 4.906, 13.331], [3.506, 3.467, 11.202], [8.652, 2.138, 11.309], [7.491, 9.409, 8.59], [9.236, 10.458, 5.503], [0.541, 7.594, 8.02], [2.482, 10.419, 9.419], [6.641, 9.567, 5.474], [3.904, 3.24, 8.681], [10.012, 4.357, 9.051], [6.672, 9.912, 9.841], [6.643, 8.289, 7.789], [3.624, 7.551, 9.57], [7.61, 5.135, 11.943], [6.642, 8.17, 12.698], [7.672, 0.173, 7.581], [0.522, 0.704, 14.402], [0.144, 10.117, 7.788], [0.609, 8.67, 5.619], [5.844, 3.1, 6.918], [0.024, 8.908, 8.868], [0.727, 7.261, 6.42], [7.322, 1.73, 5.394], [1.079, 6.505, 11.242], [9.938, 1.663, 12.18], [3.39, 9.116, 9.13], [1.306, 0.767, 5.863], [0.179, 10.134, 6.157], [5.261, 8.307, 11.868], [0.671, 2.4, 7.836], [1.915, 0.508, 19.805], [3.73, 6.478, 6.686], [7.495, 7.1, 5.66], [5.35, 1.722, 10.315], [7.357, 3.101, 6.301], [4.684, 8.735, 20.733], [4.294, 1.666, 20.788], [7.079, 6.934, 24.009], [6.937, 3.639, 20.532], [8.942, 0.896, 16.509], [8.227, 1.684, 24.436], [-0.152, 7.03, 18.59], [8.553, 3.436, 22.624], [7.278, 8.236, 20.466], [9.91, 8.672, 20.775], [2.977, 5.181, 24.434], [0.579, 3.432, 22.431], [0.54, 8.684, 24.389], [-0.022, 3.42, 20.139], [0.025, -0.033, 20.024], [8.228, 8.682, 24.437], [8.36, 1.619, 18.396], [5.828, 3.436, 22.424], [5.265, 0.048, 16.751], [3.711, 3.396, 20.066], [8.94, 6.949, 20.173], [7.079, 3.434, 24.01], [2.983, 8.688, 24.433], [5.786, 8.686, 24.378], [4.419, 8.686, 22.903], [6.909, 4.119, 16.487], [9.67, 8.685, 22.914], [2.982, 1.685, 24.433], [8.503, -0.154, 19.269], [3.298, 3.434, 22.616], [7.262, 5.594, 20.768], [5.441, 8.341, 16.404], [7.723, 6.53, 18.544], [3.303, 6.935, 22.624], [6.537, 1.647, 17.355], [4.418, 1.686, 22.903], [7.082, -0.067, 24.01], [0.538, 1.686, 24.391], [9.67, 1.685, 22.916], [1.832, 3.433, 24.014], [6.674, 10.167, 20.422], [8.643, 9.174, 14.556], [8.551, 6.938, 22.618], [5.782, 5.185, 24.381], [1.832, 6.934, 24.014], [5.829, 6.933, 22.422], [0.581, 6.937, 22.43], [4.505, 5.179, 20.816], [3.302, -0.063, 22.617], [7.946, 6.804, 15.72], [8.483, 3.584, 19.184], [1.837, -0.066, 24.015], [1.822, 3.766, 19.669], [5.722, 6.863, 20.301], [0.34, 9.801, 17.79], [9.839, 1.661, 20.913], [7.124, 1.64, 20.281], [0.534, 5.189, 24.382], [0.422, 8.16, 15.866], [8.224, 5.187, 24.433], [4.416, 5.184, 22.905], [3.501, 9.96, 19.406], [5.786, 1.687, 24.377], [2.595, 7.051, 16.654], [9.841, 5.226, 20.793], [6.794, 8.267, 14.815], [4.636, 1.918, 15.842], [8.555, -0.066, 22.624], [0.581, -0.067, 22.434], [5.83, -0.066, 22.424], [10.032, 9.964, 15.713], [9.666, 5.188, 22.909], [9.963, 3.162, 14.372], [0.044, 5.835, 14.526], [8.123, 5.489, 17.05], [6.253, 10.208, 15.003], [5.651, 3.76, 19.044], [4.206, 7.364, 12.674], [5.176, 3.193, 17.13], [3.708, 2.607, 18.193], [5.326, 6.445, 14.729], [9.776, 4.877, 16.822], [9.192, 8.748, 12.125], [0.748, 7.427, 12.469], [-0.144, 1.939, 18.601], [4.289, 4.782, 16.503], [4.376, 6.688, 16.695], [7.49, 2.08, 14.73], [1.694, 1.868, 16.985], [4.829, 6.705, 18.453], [3.392, -0.194, 17.374], [1.09, 8.017, 17.718], [2.358, 8.372, 19.064], [5.565, 10.16, 18.772]]}, "run_times": ["melt and quench of 2 cells with the learned potential PET-MAD, 64 runs (166 atoms): 2,887 to 5,037 s each on 4 vCPUs (AMD EPYC, Intel Xeon).", "r²SCAN relaxation, 128 runs (166 atoms): 111 to 1,310 s each on 16 vCPUs (AMD EPYC, Intel Xeon).", "HSE06 single point, 4 runs (166 atoms): 377 to 458 s each on 16 vCPUs (AMD EPYC)."]}